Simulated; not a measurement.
{"formula": "FePt4", "space_group": "I4/m", "property": "surface energy and work function", "of": {"face": "(1 1 0)", "terminations": ["Fe, with Pt at 0.84 Å beneath it as cut", "Pt, with Pt at 0.91 Å and Pt at 1.76 Å beneath it as cut"]}, "method": {"name": "r²SCAN on a slab", "program": "dft", "known_error": "In our r²SCAN tests on four faces of Fe and Ni, work functions were 0.25 to 1.0 eV too low, and Fe's mean surface energy matched measurement; other magnets' are untested."}, "notes": ["The slab was started in the crystal's magnetic order, and no other was tried at the face.", "The surface stress is rough: in our test on one face of a metal, it went from 0.8 to 1.9 N/m with the mesh and the thickness.", "The moments are sizes, for each element's outermost atoms, however deep those lie. Each is within a sphere whose radius is about 0.4 of its atom's shortest bond, so a change in that bond at the face changes the value by that alone.", "The cut breaks 35.2 Fe–Pt (2.73 to 2.76 Å) and 23.4 Pt–Pt (2.72 to 2.75 Å) bonds per nm², for the two new faces together.", "The slab's two sides differ, so its energy and stress are their means, and any pair of numbers is in the order of the terminations.", "The slab is bare and stoichiometric. A learned potential (PET-OMat) chose its cut and starting positions, from which r²SCAN relaxed it, with its middle held. A reconstruction may have been missed, and no other thickness was tried.", "The values leave out spin–orbit coupling.", "The remaining notes are on the crystal's structure and ground state.", "r²SCAN puts the magnetic metals Cr, Fe and Co too low in energy beside many of their compounds, so one that has been made can seem unstable, most of all where that element is among its competing phases.", "r²SCAN can give a metal moments that are too large, or that the real one lacks, and can choose the wrong order."], "values": {"mean_surface_energy_J_per_m2": 2.08, "work_function_eV": [4.46, 5.17], "mean_tensile_surface_stress_averaged_over_directions_N_per_m": 2.7, "outer_atoms_move_out_from_slab_middle_A": [{"Fe": -0.26}, {"Pt": -0.17}], "moment_within_spheres_of_topmost_atoms_μB": [{"Fe": 3.48, "Pt": 0.28}, {"Fe": 3.52, "Pt": 0.19}], "their_moment_within_spheres_in_the_crystal_μB": [{"Fe": 3.46, "Pt": 0.38}, {"Fe": 3.46, "Pt": 0.38}]}, "structure": {"cell": {"a": 6.153, "c": 3.921}, "sites": [["Fe", "2a", 0, 0, 0], ["Pt", "8h", 0.2019, 0.3957, 0]], "relaxed_in": "r²SCAN", "starting_structure": "a calculated one from the Alexandria database", "slab": {"atoms": 15, "thickness_A": 13.1, "surface_cell": {"a": 3.92, "b": 4.77, "gamma": 65.7}}}, "ground_state": {"method": "r²SCAN", "program": "dft", "energy_above_hull_meV_per_atom": 65, "magnetic_order": "ferromagnetic"}, "notes_on_the_results": {"notes": ["Another cut of this face gives 2.11 J/m²."]}, "run_times": {"this_property": ["The learned potential PET-OMat, first guess at the structure, which DFT may not use (5 atoms): 7 s on 4 vCPUs (AMD EPYC).", "The learned potential PET-OMat, screening and relaxations of candidate slabs, 3 runs (at most 96 atoms): from 35 s (1 face) to 3.7 min (15 faces) on 16 vCPUs (AMD EPYC), summing to 5.0 min.", "r²SCAN relaxation in a fixed cell (25 atoms, 40 k-points, spin-polarised, cell with vacuum, 4 steps): 3.5 min on 16 vCPUs (Intel Xeon).", "r²SCAN single point (25 atoms, 96 k-points, spin-polarised, cell with vacuum): 6 s on one H100 GPU.", "r²SCAN single point (5 atoms, 2,784 k-points, spin-polarised): 1.9 min on 4 vCPUs (Intel Xeon 6975P-C).", "r²SCAN relaxation in a fixed cell, 4 runs (spin-polarised, cell with vacuum): from 31 s (15 atoms, 100 k-points, 5 steps) to 2.5 min (40 atoms, 32 k-points, 6 steps) on 16 vCPUs, summing to 7.1 min.", "r²SCAN single point, 8 runs (spin-polarised): from 26 s (5 atoms, 2,940 k-points) to 4.3 min (40 atoms, 72 k-points, cell with vacuum) on 16 vCPUs, summing to 13 min.", "Together these used 7.8 vCPU-hours and 6 s of an H100.", "These runs were for 5 cuts of its faces together."]}}